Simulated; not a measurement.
{"formula": "K2VAs2", "space_group": "Ibam", "property": "relaxed structure and formation energy", "method": {"name": "r²SCAN+rVV10", "program": "dft"}, "notes": ["A learned potential took the relaxation's first steps, and DFT finished it. No distortion of lower symmetry was looked for, except any that an order of spins or orbitals brings, so the crystal may be unstable against one.", "The hull is built from a list of measured and predicted phases of these elements, in the same method. Most of those were relaxed by a learned potential and then loosely by DFT, which in a few left the potential's cell as it was.", "In our tests the cohesive energies of 22 transition metals missed by 0.4 eV per atom on average, and a compound carries its elements' errors in proportion.", "The formation energy is relative to bcc K, bcc V and grey As.", "Our list of phases has no other structure of this formula, so none was compared.", "Its gap is called direct or indirect in the zone of the magnetic cell, which is twice as large as the crystal's primitive cell and folds its bands.", "r²SCAN+rVV10 can choose the wrong magnetic order, or give one to a crystal that really has none."], "caution": "Some of these results are doubtful; see the notes after them.", "structure": {"cell": {"a": 7.125, "b": 13.334, "c": 6.178}, "sites": [["K", "8j", 0.1563, 0.3484, 0], ["V", "4a", 0, 0, 0.25], ["As", "8j", 0.1835, 0.0981, 0]], "relaxed_in": "r²SCAN+rVV10", "before_relaxation": {"source": "a guess, made by putting other elements into another crystal's structure, and relaxing or resizing it with learned potentials", "space_group": "Ibam", "cell": {"a": 7.182, "b": 13.547, "c": 6.262}, "sites": [["K", "8j", 0.1624, 0.3486, 0], ["V", "4a", 0, 0, 0.25], ["As", "8j", 0.1805, 0.0969, 0]]}}, "values": {"formation_energy_eV_per_atom": -0.659, "energy_above_hull_meV_per_atom": 0, "cohesive_energy_eV_per_atom": 3.24, "band_gap_eV": 0.24, "gap_is_direct": true, "least_direct_gap_eV": 0.24, "density_g_per_cm3": 3.16, "volume_Å3_per_atom": 29.35, "magnetic_order": "antiferromagnetic", "kind_of_order_is_decided_in_this_method": true, "net_moment_μB_per_formula_unit": 0.0, "dimensions_of_bonding": 3, "is_polar": false, "nearest_neighbours_Å": {"V–As": 2.41, "K–As": 3.34}, "neighbours": {"K": "6 As at 3.34 to 3.82 Å, 2 V at 3.53 Å and 2 K at 3.81 Å", "V": "4 As at 2.41 Å and 2 V at 3.09 Å [VAs₄ tetrahedron, angles 100 to 114°]", "As": "2 V at 2.41 Å (80° apart) and 6 K at 3.34 to 3.82 Å"}, "lowest_mixture_of_other_formulas": [{"formula": "K7VAs4", "space_group": "Pmn2_1", "share_of_atoms": 0.554, "formation_energy_eV_per_atom": -0.574, "structure_is_by_analogy": true}, {"formula": "VAs", "space_group": "P6_3/mmc", "share_of_atoms": 0.308, "formation_energy_eV_per_atom": -0.67, "structure_is_from": "the Materials Project"}, {"formula": "K5As4", "space_group": "C2/m", "share_of_atoms": 0.139, "formation_energy_eV_per_atom": -0.586, "structure_is_from": "the Materials Project"}], "energy_above_that_mixture_meV_per_atom": -54}, "notes_on_the_results": {"notes": ["Through its 4 As, V shares edges with 2 V. That count leaves out K.", "The relaxed crystal is itself among the listed phases, one built by analogy with a form of K₂CrAs₂.", "Calculated moments can open a gap as narrow as this crystal's in one that is really a metal, as r²SCAN's do in TaSe₂, though a real gap may also be wider."], "on_the_method": {"known_error": "On compounds with a large volume per atom in our tests, it missed measured formation enthalpies by 0.06 eV per atom and volumes by 1.7% on average. Its competing phases and elements may have used any of our builds. Put on one zero, their energies agreed within 0.13 meV per atom in nine of ten, but about one magnetic run in fifty ended in another state."}}, "run_times": {"relaxation_and_ground_state": ["The learned potential PET-OMat, first guess at the structure, which DFT may not use (10 atoms): 11 s on 4 vCPUs (Intel Xeon).", "r²SCAN+rVV10 single point, 5 runs (10 atoms): from 10 s (72 k-points, light settings) to 52 s (96 k-points, spin-polarised, light settings) on 4 vCPUs (Intel Xeon), summing to 2.8 min.", "r²SCAN+rVV10 single point, 8 runs (spin-polarised): from 6 s (20 atoms, 36 k-points, light settings) to 37 s (20 atoms, 64 k-points) on 16 vCPUs, summing to 1.9 min.", "r²SCAN+rVV10 relaxation (10 atoms, 72 k-points, spin-polarised, 5 steps): 9 s on 16 vCPUs (AMD EPYC).", "r²SCAN+rVV10 single point (10 atoms, 72 k-points, spin-polarised, light settings): 3.9 min on 4 vCPUs (Intel Xeon).", "r²SCAN+rVV10 single point with band energies, 2 runs (20 atoms, 64 k-points, spin-polarised): 44 s (bands at 22 k-points) and 50 s (bands at 89 k-points) on 16 vCPUs.", "Together these used 86 vCPU-minutes."]}}